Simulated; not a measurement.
{"fragment": "H2", "formula": "H2", "covered_by": "CH2CHCH2*, 2 in the cell, or 1.9 a nm²", "face": "Ir(111)", "about": "Part of a network of reactions for the thermal atomic layer deposition of Ir on itself. The slab was cut from the crystal at rev-vdW-DF2's lattice (a = 3.859 Å), and is 11.1 Å thick, with its lowest 67% of atoms held. In rev-vdW-DF2's tests of this slab with Cl, CO and an adatom, a finer k-mesh than the energies' moved an energy of adsorption by up to 0.02 eV (1.0%), a wider cell (where the site was the same) by 0.05 eV (2.3%), and more held layers by 0.06 eV (2.9%), where the percentages are of those energies' mean size.", "method": "Plane-wave PAW DFT in our DFT code. rev-vdW-DF2 made the structures and vibrations, from starts that learned potentials proposed, and r²SCAN+rVV10, optB88-vdW and RPBE are single points on those structures. optB88-vdW is close kin to rev-vdW-DF2, so their agreement shows little. RPBE has no dispersion, so it binds large fragments too weakly, to the slab and to each other. A star marks what is adsorbed. Energies are electronic, with no zero-point energy unless they say so. PET-MAD ran with D3 dispersion. The slab is Ir96, with its lowest 64 atoms held, in a cell of 1.03 nm² by 27.5 Å, with a dipole correction. Its k-mesh is 2×2 shifted for structures and 3×3 shifted for energies, which are extrapolated from a Gaussian smearing of 0.2 eV. Each energy had a search for lower electronic states. rev-vdW-DF2's also tested for a magnet, and the other methods have spin only where it found one. In a bond or a structure the slab's atoms are marked (s) and the layer's (l), and z is from the slab's highest atom under the layer alone. Atoms count as bonded within 1.22 times the sum of their covalent radii plus 0.1 Å, and hollows of different stacking aren't told apart. Wavenumbers are with the slab held still, so by the reduced mass the stretch of a bond to one of its atoms is too low, by up to about half where that atom is much the lighter. The layer is held still too, so the stretch of a heavy atom's bond to one of its light atoms can be several times too low. The layer's copies are spectators, and whatever the equation names is added to them. Every structure has that same count, which stay whole on the slab but are arranged anew, and its energy is taken against the layer alone, as its own search arranged it, which needn't be the lowest way. What is added can squeeze the spectators into the rest of a small cell, which can cost more than on a wide face at this coverage. Only a metal atom that is added, bare or in a complex, may bond to spectators, and not if one of its ligands is their like. Any other bond to one counts as another species, and so as another step. Whether such a layer would form, or last at a process's temperature, isn't tested here.", "the_layer_alone_in_rev-vdW-DF2": {"copies_by_their_bonds": {"C to 1 Ir (×3)": 2}}, "known_errors": ["Against 9 binding energies of H, O and small molecules on Ru, Rh and Ir, derived from measurements, the mean absolute error was 0.33 eV (29% of the mean size) in rev-vdW-DF2, 0.49 (43%) in r²SCAN+rVV10, 0.33 (29%) in optB88-vdW and 0.29 (25%) in RPBE. In rev-vdW-DF2, all of them were too strong. RPBE's error is mostly that of NH₃ and two alkanes, which it binds too weakly or not at all. In rev-vdW-DF2, 7 differences between them of over 0.2 eV (0.61 on average) were 25% off, and 100% had the right sign. So rev-vdW-DF2 missed our pass mark (0.2 eV and 25%, with differences under 50% off and 85% right in sign). Trends between faces are barely tested. No measured case had a halogen, a precursor or a large ligand, or was on Mo or a compound.", "That check is of clean faces. Among spectators only two values were checked, water's binding among O on Ru and CO's barrier to burning among O on Rh (with 0.44 of a layer, against the measured 0.5), and the mean absolute error was 0.18 eV (20% of the mean size) in rev-vdW-DF2, 0.33 (37%) in r²SCAN+rVV10, 0.18 (21%) in optB88-vdW and 0.27 (30%) in RPBE. These are too few for a pass.", "A lower arrangement may exist. A fragment that is no step's reactant has seldom had such a start.", "Of 161 random states and tops on covered faces, a search twice as long from another seed found one lower by over 0.1 eV for 29 (18%), by 1.12 eV at most, and only a higher one for 25. It found one for 1 of the 2 that had none.", "In 14 random cases with no spin in the narrower cells, VASP's r²SCAN+rVV10 gave the saddles' heights over their two ends within 0.008 eV of this program's on average (1.0% of their mean size), and 0.04 eV at worst."], "search": "The learned potential PET-MAD relaxed 56 starts, and then 32 changes to the lowest. The starts brought the free molecule down onto the layer or into a hole in it, or took its poses from the clean face, so a lower form may lie behind a barrier. Some were set aside, as it broke up (1 start). Another learned potential relaxed the lowest again. DFT relaxed 5 of the proposed structures.", "reaction": "H2(g) → H2*", "its_energy_eV": {"covered": {"rev-vdW-DF2": -0.08, "r²SCAN+rVV10": -0.08, "optB88-vdW": -0.1, "RPBE": 0.02, "range": "0.12 eV, of values near zero (0.02 eV without RPBE)", "signs": "too near zero to tell"}, "clean": {"rev-vdW-DF2": -0.05, "r²SCAN+rVV10": -0.06, "optB88-vdW": -0.06, "RPBE": 0.02}}, "rise_from_the_clean_face_eV": {"rev-vdW-DF2": -0.03, "r²SCAN+rVV10": -0.03, "optB88-vdW": -0.04, "RPBE": -0.01, "range": "0.03 eV, of values near zero (0.01 eV without RPBE)", "signs": "too near zero to tell"}, "in_rev-vdW-DF2": {"bonded": "it lies clear of the slab", "bonded_on_the_clean_face": "no bond to the slab", "bonds_to_the_slab_Å": "none, and the nearest contact is 3.27 Å", "own_bonds_Å": {"H1–H2": 0.76}, "bader_charge_e": -0.01, "bader_charges_e": {"H1": 0.01, "H2": -0.02}, "work_function_eV": {"the_layer_alone": 4.49, "with_it": 4.49}, "wavenumbers_cm-1": "106 113 138 244 256 4227", "to_the_nearest_spectators_Å": ["H1–H(l) 2.73", "H1–H(l) 2.90"], "structure_Å": "H1 0.00 0.00 2.95; H2 0.20 0.03 3.67; H(l) 1.75 2.03 2.46; H(l) 2.52 -1.36 2.46"}, "run_times": ["a search for a fragment's layers with the learned potential PET-MAD (152 atoms): 3,305 s on 16 vCPUs (AMD EPYC).", "anneals by molecular dynamics, and relaxations with a learned potential, and not DFT (112 atoms): 85 s on one shared H100.", "relaxations with a learned potential, and not DFT, 2 runs (112 to 114 atoms): 1 to 2 s each on one shared H100.", "rev-vdW-DF2 relaxation of a slab in our DFT code, 10 runs (112 to 114 atoms): 121 to 730 s each on 16 vCPUs (AMD EPYC, Intel Xeon).", "rev-vdW-DF2 single point on a slab in our DFT code, with a search for lower electronic states, 4 runs (112 to 114 atoms): 60 to 976 s each on 16 vCPUs (AMD EPYC, Intel Xeon).", "a search for a fragment's poses with the learned potential PET-MAD (98 atoms): 132 s on 16 vCPUs (AMD EPYC).", "a search for a fragment's poses among spectators with the learned potential PET-MAD (114 atoms): 448 s on 16 vCPUs (Intel Xeon).", "r²SCAN+rVV10 single point on a slab in our DFT code, with a search for lower electronic states, 2 runs (112 to 114 atoms): 338 to 484 s each on 16 vCPUs (AMD EPYC, Intel Xeon).", "optB88-vdW single point on a slab in our DFT code, with a search for lower electronic states, 2 runs (112 to 114 atoms): 84 to 286 s each on 16 vCPUs (Intel Xeon).", "RPBE single point on a slab in our DFT code, with a search for lower electronic states, 2 runs (112 to 114 atoms): 62 s each on 16 vCPUs (AMD EPYC).", "rev-vdW-DF2 force constants of an adsorbate by finite differences in our DFT code (114 atoms): 282 s on 16 vCPUs (AMD EPYC)."]}